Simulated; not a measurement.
{"formula": "Na2PtS2", "space_group": "Cmc2_1", "property": "Pockels effect", "method": {"name": "r²SCAN perturbation theory for χ⁽²⁾, the Raman tensors, the Born charges and the vibrations at Γ, in a clamped cell at 0 K and at low optical frequency", "program": "The DFT code, with our own scripts for combining those by Veithen, Gonze and Ghosez's formula", "known_error": "In our tests on three crystals whose gaps in r²SCAN are under 1.5 eV, CdSe's r was 0.9 times the measured one, GaAs's 1.4 times, and CuCl's had the wrong sign."}, "notes": ["r is in Voigt's notation, with x, y and z along a, b and c. Symmetry gives the entries that aren't listed, and all change sign in the inverted crystal.", "Each largest value is over all polarisations of the light and directions of the field. The field's sense, which isn't given, is the one that makes r positive, and its parts' signs follow that.", "A field E changes the refractive index n by −n³rE/2.", "The values leave out spin–orbit coupling.", "The remaining notes are on the crystal's structure and ground state.", "The gap in r²SCAN is typically 20 to 30% too narrow, by our tests."], "structure": {"cell": {"a": 3.56, "b": 10.368, "c": 10.844}, "sites": [["Na", "4a", 0, 0.0676, 0], ["Na", "4a", 0, 0.3282, 0.2156], ["Pt", "4a", 0, 0.3647, 0.8772], ["S", "4a", 0, 0.0506, 0.2593], ["S", "4a", 0, 0.2198, 0.4955]], "relaxed_in": "r²SCAN", "starting_structure": "a calculated one from the Materials Project"}, "values": {"largest_r_pm_per_V": 2.83, "largest_n3r_pm_per_V": 45.1, "largest_n3r_over_the_permittivity_along_the_field_pm_per_V": 3.29, "of_the_largest_r": {"light_polarised": "at θ = 43° from z and φ = 0° from x", "field": "at θ = 83° from z and φ = 180° from x", "electrons_part_pm_per_V": 2.0, "ions_part_pm_per_V": 0.83, "clamped_permittivity_along_the_field": 13.9, "vibrations_that_give_most": [{"frequency_cm-1": 304, "part_pm_per_V": 0.71, "kinetic_energy": "90% on S and 10% on Pt"}, {"frequency_cm-1": 312, "part_pm_per_V": -0.57, "kinetic_energy": "87% on S and 13% on Pt"}, {"frequency_cm-1": 125, "part_pm_per_V": 0.43, "kinetic_energy": "92% on Na"}]}, "of_the_largest_n3r": {"light_polarised": "at θ = 58° from z and φ = 0° from x", "field": "at θ = 81° from z and φ = 0° from x", "refractive_index": 2.606, "r_pm_per_V": 2.55, "electrons_part_pm_per_V": 2.12, "ions_part_pm_per_V": 0.43, "vibrations_that_give_most": [{"frequency_cm-1": 304, "part_pm_per_V": 0.64, "kinetic_energy": "90% on S and 10% on Pt"}, {"frequency_cm-1": 312, "part_pm_per_V": -0.51, "kinetic_energy": "87% on S and 13% on Pt"}]}, "of_the_largest_n3r_over_the_permittivity": {"light_polarised": "at θ = 63° from z and φ = 0° from x", "field": "at θ = 61° from z and φ = 0° from x", "refractive_index": 2.668, "r_pm_per_V": 2.27, "electrons_part_pm_per_V": 2.13, "ions_part_pm_per_V": 0.14, "clamped_permittivity_along_the_field": 13.1, "vibrations_that_give_most": [{"frequency_cm-1": 304, "part_pm_per_V": 0.5, "kinetic_energy": "90% on S and 10% on Pt"}, {"frequency_cm-1": 312, "part_pm_per_V": -0.4, "kinetic_energy": "87% on S and 13% on Pt"}]}, "r_pm_per_V": {"r51": -2.82, "r33": 1.74, "r23": -1.63, "r13": -1.22, "r42": -0.11}, "electrons_parts_pm_per_V": {"r51": -2.18, "r33": -1.21, "r23": -0.06, "r13": -1.26, "r42": -0.05}, "ions_parts_pm_per_V": {"r51": -0.64, "r33": 2.95, "r23": -1.57, "r13": 0.04, "r42": -0.06}, "refractive_indices_for_light_polarised": {"along a": 2.858, "along b": 2.045, "along c": 2.171}}, "ground_state": {"method": "r²SCAN", "program": "dft", "energy_above_hull_meV_per_atom": 0, "magnetic_order": "none"}, "notes_on_the_results": {"notes": ["The electrons' response keeps r²SCAN's own gap, which is about 1.5 eV on its k-mesh, though a mesh can miss the band edges. The cell is clamped, as above its acoustic resonances, so the part that a piezoelectric strain adds is left out."]}, "run_times": {"this_property": ["r²SCAN DFPT Raman tensors and χ⁽²⁾ with their ground state (10 atoms, 147 k-points, 484-point k-mesh for the density and further k-points of its own for the field's response): 64 s on 16 vCPUs (AMD EPYC).", "r²SCAN DFPT Γ-point phonons, permittivity and Born charges with their ground state (10 atoms, 80 k-points, further k-points of its own for the field's response): 40 s on 16 vCPUs (AMD EPYC).", "Together these used 28 vCPU-minutes."]}}